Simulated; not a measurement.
{"formula": "AgCu3S2", "space_group": "Ibam", "property": "band gap", "method": {"name": "HSE06, without phonons or spin–orbit coupling, but for the values that name the coupling", "program": "dft", "known_error": "In our tests on 80 compounds of Cu or Ag, HSE06 missed the measured gap by 0.35 eV on average, and was usually too narrow."}, "notes": ["Coordinates of k are in the reciprocal axes of the conventional cell."], "structure": {"cell": {"a": 7.308, "b": 9.159, "c": 6.811}, "sites": [["Ag", "4a", 0, 0, 0.25], ["Cu", "4d", 0.5, 0, 0], ["Cu", "8e", 0.25, 0.25, 0.25], ["S", "8j", 0.2428, 0.1091, 0]], "relaxed_in": "r²SCAN", "starting_structure": "a calculated one from the Alexandria database"}, "values": {"band_gap_eV": 1.73, "gap_type": "indirect", "valence_top_at": "zone-boundary point k = (0.5, 0.5, 0)", "conduction_bottom_at": "Γ", "least_direct_gap_eV": 2.05, "least_direct_gap_at": "Γ", "band_gap_with_spin_orbit_eV": 1.72}, "ground_state": {"method": "r²SCAN", "program": "dft", "energy_above_hull_meV_per_atom": 92, "band_gap_eV": 0.95, "magnetic_order": "none"}, "notes_on_the_results": {"notes": ["The gap with spin–orbit coupling is HSE06's, less the 0.01 eV that the coupling takes from the gap in r²SCAN on this structure."]}, "run_times": {"this_property": ["HSE06 single point (12 atoms, 4×4×4 k-mesh): 24 s on 16 vCPUs (AMD EPYC).", "r²SCAN+SOC single point with band energies (12 atoms, 4×4×4 k-mesh, with a search for the band edges over many further k-points): 16 s on 16 vCPUs (AMD EPYC).", "Together these used 11 vCPU-minutes.", "Of these, the runs added for a study of the band edges with spin–orbit coupling (methods run: r²SCAN+SOC) used 4.3 vCPU-minutes.", "A calculation may also rest on runs that weren't added for it."]}}